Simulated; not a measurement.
{"series": "adsorption of a growth species, as the face changes (reaction: InCH₃(g) → InCH₃*; crystal: GaAs; cover: none)", "what_changes": "the face", "about": "These values are gathered from the members' own records, and the series may have further members that aren't given here. A pair of members is compared in the methods that have both. The methods disagree on it if two put it in opposite orders, each by more than any stated margin, and it's otherwise too close to tell if one is within that margin. Signs are counted likewise. A percentage is null where the mean size is within the margin. Agreement between methods doesn't show that they're right.", "quantities": [{"quantity": "the adsorption energy, in eV", "methods_and_checks": ["Plane-wave PAW DFT on slabs in the DFT code, with no zero-point terms. A learned potential proposed the structures, r²SCAN+rVV10 converged them, and any other method is a single point on those. This sort of step hasn't been checked against measurements. Where 17 of our saddles' energies from the gas were set against experiments, mostly for small molecules on silicon and metals, r²SCAN+rVV10 was off by 0.38 eV on average (70% of their mean size), and too low in 16. On the same structures the error was 0.30 eV (55%) in rev-vdW-DF2, 0.28 eV (51%) in RPBE. RPBE has no dispersion term, so can put a state that dispersion binds, as it does a large adsorbed molecule, far too high. The methods' agreement is therefore also counted without it."], "members": [{"member": "(001)-c(4×4)α", "note": "Its own record lists a doubt. It opens a bond of the surface's as it binds.", "r²SCAN+rVV10": -2.04, "HSE06-D3(BJ)": -2.29, "rev-vdW-DF2": -1.81, "RPBE": -1.23}, {"member": "(001)-c(4×4)β", "note": "Its own record lists a doubt. It opens a bond of the surface's as it binds.", "r²SCAN+rVV10": -1.91, "HSE06-D3(BJ)": -2.07, "rev-vdW-DF2": -1.42, "RPBE": -0.84}, {"member": "(001)-β2(2×4)", "note": "Its own record lists a doubt. It opens a bond of the surface's as it binds.", "r²SCAN+rVV10": -2.4, "HSE06-D3(BJ)": -2.54, "rev-vdW-DF2": -1.87, "RPBE": -1.11, "ωB97M-V": -2.43}, {"member": "(110)", "r²SCAN+rVV10": -1.94, "HSE06-D3(BJ)": -2.01, "rev-vdW-DF2": -1.62, "RPBE": -1.09, "ωB97M-V": -1.7}, {"member": "(111)A-2×2", "r²SCAN+rVV10": -1.15, "HSE06-D3(BJ)": -1.26, "rev-vdW-DF2": -0.81, "RPBE": -0.19}, {"member": "(111)B-2×2", "note": "Its own record lists a doubt. It opens a bond of the surface's as it binds.", "r²SCAN+rVV10": -1.83, "HSE06-D3(BJ)": -2.0, "rev-vdW-DF2": -1.45, "RPBE": -0.83, "ωB97M-V": -1.72}], "agreement": {"margin": 0.03, "all methods but RPBE": {"on_each_member's_sign": {"agree": 6, "disagree": 0}, "on_each_pair's_order": {"agree": 12, "disagree": 1, "too_close_to_tell": 2}}, "all methods": {"on_each_member's_sign": {"agree": 6, "disagree": 0}, "on_each_pair's_order": {"agree": 10, "disagree": 2, "too_close_to_tell": 3}}, "HSE06-D3(BJ) against r²SCAN+rVV10": {"on_each_member's_sign": {"agree": 6, "disagree": 0}, "on_each_pair's_order": {"agree": 13, "disagree": 0, "too_close_to_tell": 2}, "mean_difference": -0.15, "mean_absolute_difference_as_percent_of_the_mean_size": 8.0, "mean_absolute_difference_in_changes_between_members_as_percent_of_their_mean_size": 15.9}, "rev-vdW-DF2 against r²SCAN+rVV10": {"on_each_member's_sign": {"agree": 6, "disagree": 0}, "on_each_pair's_order": {"agree": 13, "disagree": 0, "too_close_to_tell": 2}, "mean_difference": 0.382, "mean_absolute_difference_as_percent_of_the_mean_size": 20.3, "mean_absolute_difference_in_changes_between_members_as_percent_of_their_mean_size": 29.7}, "ωB97M-V against r²SCAN+rVV10": {"on_each_member's_sign": {"agree": 3, "disagree": 0}, "on_each_pair's_order": {"agree": 2, "disagree": 0, "too_close_to_tell": 1}, "mean_difference": 0.107, "mean_absolute_difference_as_percent_of_the_mean_size": 6.2, "mean_absolute_difference_in_changes_between_members_as_percent_of_their_mean_size": 47.4}, "RPBE against r²SCAN+rVV10": {"on_each_member's_sign": {"agree": 6, "disagree": 0}, "on_each_pair's_order": {"agree": 11, "disagree": 1, "too_close_to_tell": 3}, "mean_difference": 0.997, "mean_absolute_difference_as_percent_of_the_mean_size": 53.1, "mean_absolute_difference_in_changes_between_members_as_percent_of_their_mean_size": 44.9}}}]}